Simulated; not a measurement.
{"formula": "Pd5Zn2P", "space_group": "Pbam", "property": "plasma frequency and Fermi velocity", "method": {"name": "r²SCAN", "program": "The DFT code and BoltzTraP2 26.3.1", "known_error": "In our tests on 28 metals, its plasma frequencies missed the measured ones by 13% in the median and were mostly too high, most of all in the magnets Fe and FeSn, at 1.7 and 2.6 times the measured."}, "notes": ["BoltzTraP2 interpolated the bands from 1020 irreducible k-points. The sums over the Fermi surface are at 300 K, without spin–orbit coupling. The plasma frequency is Drude's, unscreened. All electrons are taken to have one mean free path λ, which isn't calculated. Correlations that make electrons heavier are left out."], "structure": {"cell": {"a": 5.626, "b": 10.239, "c": 3.959}, "sites": [["Pd", "2a", 0, 0, 0], ["Pd", "4g", 0.1107, 0.2792, 0], ["Pd", "4h", 0.1777, 0.5932, 0.5], ["Zn", "4h", 0.1186, 0.846, 0.5], ["P", "2c", 0, 0.5, 0]], "relaxed_in": "r²SCAN", "starting_structure": "a calculated one from the Alexandria database"}, "values": {"plasma_frequency_eV": 3.42, "rms_fermi_velocity_1e5_m_per_s": 4.47, "resistivity_times_mean_free_path_1e-16_ohm_m2": 20.3, "lowest_plasma_frequency_eV": 2.73, "highest_plasma_frequency_eV": 4.03, "resistivity_times_mean_free_path_along_best_axis_1e-16_ohm_m2": 15.5, "resistivity_times_mean_free_path_along_worst_axis_1e-16_ohm_m2": 31.1}, "ground_state": {"method": "r²SCAN", "program": "dft", "energy_above_hull_meV_per_atom": 25, "magnetic_order": "none"}, "notes_on_the_results": {"notes": ["The plasma frequency is 4.03 eV along a, 3.38 along c and 2.73 along b, with a root mean square of 3.42. On their own k-mesh, these sums have 0.32 states per eV and atom at the Fermi level.", "The resistivity times λ is 15.5 × 10⁻¹⁶ Ω m² along a, 19.6 along c and 31.1 along b, with a harmonic mean of 20.3."]}, "run_times": {"this_property": ["r²SCAN single point with band energies, 8 runs (16 atoms, 192 k-points): from 14 s (bands at 70 k-points) to 65 s (bands at 414 k-points) on 16 vCPUs, summing to 4.9 min.", "BoltzTraP2, band interpolation and Boltzmann transport, 4 runs (16 atoms, 7 bands): from 4 s (165 irreducible k-points) to 8 s (1,020 irreducible k-points) on 4 vCPUs (AMD EPYC), summing to 23 s.", "Together these used 80 vCPU-minutes."]}}